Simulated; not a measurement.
{"formula": "Ba3Ti2O7", "space_group": "I4/mmm", "property": "spin–orbit splittings at the band edges", "method": {"name": "r²SCAN with spin–orbit coupling", "program": "dft", "known_error": "In our tests on 11 semiconductors with no atom heavier than tellurium, r²SCAN's split-off energies were typically 5% under the measured ones (in Carrier and Wei, arXiv:cond-mat/0403409), while its gaps are usually too narrow, and its spin splittings have had only one test against measurement (Sakano et al., arXiv:1205.3005)."}, "notes": ["The bands, and so the gap, were made self-consistent with spin–orbit coupling, with no atom moved.", "The crystal has an inversion, which with time reversal keeps every level twofold, so no band's spins are split.", "Coordinates of k are in the reciprocal axes of the conventional cell.", "The remaining notes are on the crystal's structure and ground state.", "The gap in r²SCAN is typically 20 to 30% too narrow, by our tests."], "values": {"r²SCAN_gap_without_the_coupling_eV": 2.31, "r²SCAN_gap_with_the_coupling_eV": 2.31, "valence_top_at": "zone-boundary point k = (0.5, 0, 0.5)", "conduction_bottom_at": "Γ", "valence_spin_splitting_meV": 0, "valence_spin_splitting_coefficient_α_eV_Å": 0, "conduction_spin_splitting_meV": 0, "conduction_spin_splitting_coefficient_α_eV_Å": 0}, "structure": {"cell": {"a": 4.005, "c": 21.341}, "sites": [["Ba", "2a", 0, 0, 0], ["Ba", "4e", 0, 0, 0.1833], ["Ti", "4e", 0, 0, 0.405], ["O", "2b", 0, 0, 0.5], ["O", "4e", 0, 0, 0.3142], ["O", "8g", 0, 0.5, 0.0945]], "relaxed_in": "r²SCAN", "starting_structure": "a calculated one from the Alexandria database"}, "ground_state": {"method": "r²SCAN", "program": "dft", "energy_above_hull_meV_per_atom": 7, "magnetic_order": "none"}, "notes_on_the_results": {"notes": ["Without the coupling, neither edge is a threefold level that lies clear of the other bands, so no split-off energy is given."]}, "run_times": {"this_property": ["r²SCAN+SOC single point with band energies (12 atoms, 64 k-points, with a search for the band edges): 75 s on 16 vCPUs (Intel Xeon)."]}}